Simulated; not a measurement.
{"formula": "RuTe2", "space_group": "Pnnm", "property": "electronic permittivity and Born charges", "method": {"name": "HSE06 perturbation theory, with the ions held, on the structure from r²SCAN", "program": "dft", "known_error": "In our tests of HSE06 on 19 crystals without moments, the electronic permittivity was typically 2% from the measured one, and at worst 35% too low."}, "notes": ["The indices and the reflectance, at normal incidence, hold well below the gap and above the vibrations, and the polarisability is by Clausius and Mossotti's relation. A single permittivity is a mean over directions, and the single index and the reflectance follow from the mean electronic permittivity. The principal indices are listed lowest first, and the birefringence is their spread.", "Tensors have x along a and y in the plane of a and b, and a Born tensor is that of the atom at its site's listed position, with a row for each direction of the field.", "The structure's stability wasn't tested in HSE06.", "The values leave out spin–orbit coupling."], "caution": "Some of these results are doubtful; see the notes after them.", "structure": {"cell": {"a": 5.334, "b": 6.441, "c": 4.039}, "sites": [["Ru", "2a", 0, 0, 0], ["Te", "4g", 0.2196, 0.3671, 0]], "relaxed_in": "r²SCAN", "starting_structure": "a measured one from the Crystallography Open Database"}, "values": {"electronic_permittivity": 14.9, "refractive_index": 3.86, "principal_refractive_indices": [3.626, 3.885, 4.068], "birefringence": 0.442, "reflectance_below_the_gap": 0.347, "electronic_polarisability_Å3_per_formula_unit": 13.6, "electronic_permittivity_tensor": [[16.5, 0, 0], [0, 15.1, 0], [0, 0, 13.1]], "born_charges_e": [{"site": "Ru", "mean": -4.61, "tensor": [[-5.1, -0.05, 0], [-0.86, -5.17, 0], [0, 0, -3.56]]}, {"site": "Te", "mean": 2.31, "tensor": [[2.55, -0.47, 0], [-0.61, 2.59, 0], [0, 0, 1.78]]}]}, "ground_state": {"method": "r²SCAN", "program": "dft", "energy_above_hull_meV_per_atom": 0, "magnetic_order": "none"}, "notes_on_the_results": {"notes": ["Where the gap without exact exchange is narrow or closed, as it is here, HSE06's electronic permittivity can be far off.", "The remaining notes are on the crystal's structure and ground state.", "Without spin–orbit coupling, a narrow gap in r²SCAN of a compound of Sb, Te, Hg or Tl can be too wide as well as too narrow."]}, "run_times": {"this_property": ["HSE06 single point (6 atoms, 60 k-points): 46 s on 16 vCPUs (Intel Xeon).", "HSE06 DFPT permittivity and Born charges with their ground state (6 atoms, 60 k-points, 360-point k-mesh for the field's response in a reduced basis, 18-point k-mesh for the exact exchange in that response): 11 min on 32 vCPUs (AMD EPYC).", "Together these used 6.2 vCPU-hours."]}}